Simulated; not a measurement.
{"series": "C2H5* → CH3CH* + H*, on the clean faces of conductors", "what_changes": "the face", "about": "These values are gathered from the members' own records, and the series may have further members that aren't given here. A pair of members is compared in the methods that have both. The methods disagree on it if two put it in opposite orders, each by more than any stated margin, and it's otherwise too close to tell if one is within that margin. Signs are counted likewise. A percentage is null where the mean size is within the margin. Agreement between methods doesn't show that they're right.", "quantities": [{"quantity": "the reaction's energy, in eV", "methods_and_checks": ["Plane-wave PAW DFT. rev-vdW-DF2 made the structures and vibrations, from starts that learned potentials proposed, and r²SCAN+rVV10, optB88-vdW and RPBE are single points on those structures. optB88-vdW is close kin to rev-vdW-DF2, so their agreement shows little, and RPBE has no dispersion, so it binds large fragments too weakly. A star marks what is adsorbed. Each fragment is alone in its cell on a clean face, where a film that grows is crowded and rough. Energies are electronic, with no zero-point energy unless they say so. Against 9 binding energies of H, O and small molecules on Ru, Rh and Ir, derived from measurements, the mean absolute error was 0.33 eV (29% of the mean size) in rev-vdW-DF2, 0.49 (43%) in r²SCAN+rVV10, 0.33 (29%) in optB88-vdW and 0.29 (25%) in RPBE. In rev-vdW-DF2, all of them were too strong. RPBE's error is mostly that of NH₃ and two alkanes, which it binds too weakly or not at all. In rev-vdW-DF2, 7 differences between them of over 0.2 eV (0.61 on average) were 25% off, and 100% had the right sign. So rev-vdW-DF2 missed our pass mark (0.2 eV and 25%, with differences under 50% off and 85% right in sign). Trends between faces are barely tested. No measured case had a halogen, a precursor or a large ligand, or was on Mo or a compound."], "members": [{"member": "Al₃Sc(111)", "rev-vdW-DF2": -0.35, "r²SCAN+rVV10": -0.41, "optB88-vdW": -0.37, "RPBE": -0.22}, {"member": "Al₃Ta(110)", "rev-vdW-DF2": 0.6, "r²SCAN+rVV10": 0.66, "optB88-vdW": 0.58, "RPBE": 0.75}, {"member": "Al₃Ti(110)", "rev-vdW-DF2": 0.23, "r²SCAN+rVV10": 0.23, "optB88-vdW": 0.26, "RPBE": 0.58}, {"member": "C49-TiSi₂(021)", "rev-vdW-DF2": 0.48, "r²SCAN+rVV10": 0.48, "optB88-vdW": 0.47, "RPBE": 0.57}, {"member": "C54-TiSi₂(111)", "rev-vdW-DF2": 0.36, "r²SCAN+rVV10": 0.42, "optB88-vdW": 0.38, "RPBE": 0.56}, {"member": "C54-TiSi₂(131)", "rev-vdW-DF2": -0.1, "r²SCAN+rVV10": -0.05, "optB88-vdW": -0.04, "RPBE": 0.14}, {"member": "Co(0001)", "rev-vdW-DF2": -0.19, "r²SCAN+rVV10": 0.13, "optB88-vdW": -0.16, "RPBE": -0.16}, {"member": "CoAl(110)", "rev-vdW-DF2": -0.45, "r²SCAN+rVV10": -0.55, "optB88-vdW": -0.34, "RPBE": -0.37}, {"member": "CoSi(100)", "rev-vdW-DF2": 0.31, "r²SCAN+rVV10": 0.25, "optB88-vdW": 0.38, "RPBE": 0.46}, {"member": "CoSi₂(110)", "rev-vdW-DF2": -0.07, "r²SCAN+rVV10": -0.23, "optB88-vdW": 0.01, "RPBE": 0.07}, {"member": "CoSi₂(111)", "rev-vdW-DF2": 0.29, "r²SCAN+rVV10": 0.19, "optB88-vdW": 0.38, "RPBE": 0.4}, {"member": "CsCl-type RuSi(110)", "rev-vdW-DF2": 0.38, "r²SCAN+rVV10": 0.33, "optB88-vdW": 0.61, "RPBE": 0.78}, {"member": "Cu(111)", "rev-vdW-DF2": 0.64, "r²SCAN+rVV10": 0.53, "optB88-vdW": 0.72, "RPBE": 0.73}, {"member": "D0₂₃-ZrAl₃(110)", "rev-vdW-DF2": -0.12, "r²SCAN+rVV10": -0.13, "optB88-vdW": -0.12, "RPBE": 0.02}, {"member": "HfN(100)", "rev-vdW-DF2": 0.85, "r²SCAN+rVV10": 0.65, "optB88-vdW": 0.74, "RPBE": 0.81}, {"member": "HfSi(210)", "rev-vdW-DF2": -0.37, "r²SCAN+rVV10": -0.41, "optB88-vdW": -0.31, "RPBE": -0.05}, {"member": "Ir(100)", "rev-vdW-DF2": -0.49, "r²SCAN+rVV10": -0.6, "optB88-vdW": -0.41, "RPBE": -0.37}, {"member": "Ir(111)", "rev-vdW-DF2": -0.16, "r²SCAN+rVV10": -0.24, "optB88-vdW": -0.07, "RPBE": -0.01}, {"member": "Ir(211)", "rev-vdW-DF2": -0.52, "r²SCAN+rVV10": -0.56, "optB88-vdW": -0.5, "RPBE": -0.53}, {"member": "IrAl(110)", "rev-vdW-DF2": -0.12, "r²SCAN+rVV10": -0.23, "optB88-vdW": 0.0, "RPBE": 0.0}, {"member": "IrSi(011)", "rev-vdW-DF2": 0.5, "r²SCAN+rVV10": 0.34, "optB88-vdW": 0.68, "RPBE": 0.74}, {"member": "MnP-type RhSi(011)", "rev-vdW-DF2": 0.71, "r²SCAN+rVV10": 0.73, "optB88-vdW": 0.73, "RPBE": 0.85}, {"member": "Mo(110)", "rev-vdW-DF2": -0.35, "r²SCAN+rVV10": -0.38, "optB88-vdW": -0.32, "RPBE": -0.28}, {"member": "Mo(111)", "rev-vdW-DF2": -0.02, "r²SCAN+rVV10": 0.02, "optB88-vdW": -0.02, "RPBE": -0.07}, {"member": "Mo(321)", "rev-vdW-DF2": -0.06, "r²SCAN+rVV10": -0.12, "optB88-vdW": 0.0, "RPBE": 0.1}, {"member": "Mo₃Si(110)", "rev-vdW-DF2": 0.62, "r²SCAN+rVV10": 0.67, "optB88-vdW": 0.71, "RPBE": 0.85}, {"member": "Mo₅Si₃(110)", "rev-vdW-DF2": -0.09, "r²SCAN+rVV10": -0.14, "optB88-vdW": -0.06, "RPBE": 0.0}, {"member": "NbSi₂(10-12)", "rev-vdW-DF2": 0.12, "r²SCAN+rVV10": 0.12, "optB88-vdW": 0.13, "RPBE": 0.29}, {"member": "Ni(111)", "rev-vdW-DF2": -0.27, "r²SCAN+rVV10": -0.15, "optB88-vdW": -0.22, "RPBE": -0.19}, {"member": "NiAl(100)", "rev-vdW-DF2": -0.15, "r²SCAN+rVV10": -0.12, "optB88-vdW": -0.2, "RPBE": -0.05}, {"member": "NiAl(110)", "rev-vdW-DF2": 0.35, "r²SCAN+rVV10": 0.12, "optB88-vdW": 0.5, "RPBE": 0.62}, {"member": "NiSi(010)", "rev-vdW-DF2": -0.06, "r²SCAN+rVV10": -0.16, "optB88-vdW": -0.05, "RPBE": 0.07}, {"member": "NiSi(111)", "rev-vdW-DF2": 0.13, "r²SCAN+rVV10": 0.03, "optB88-vdW": 0.14, "RPBE": 0.28}, {"member": "NiSi₂(111)", "rev-vdW-DF2": 1.03, "r²SCAN+rVV10": 1.06, "optB88-vdW": 1.03, "RPBE": 1.16}, {"member": "Ni₂Al₃(10-11)", "rev-vdW-DF2": 0.01, "r²SCAN+rVV10": 0.05, "optB88-vdW": -0.04, "RPBE": 0.02}, {"member": "Pt(111)", "rev-vdW-DF2": -0.01, "r²SCAN+rVV10": -0.13, "optB88-vdW": 0.13, "RPBE": 0.19}, {"member": "PtSi(011)", "rev-vdW-DF2": 0.79, "r²SCAN+rVV10": 0.75, "optB88-vdW": 0.83, "RPBE": 0.92}, {"member": "Rh(100)", "rev-vdW-DF2": -0.32, "r²SCAN+rVV10": -0.42, "optB88-vdW": -0.2, "RPBE": -0.2}, {"member": "Rh(111)", "rev-vdW-DF2": -0.36, "r²SCAN+rVV10": -0.46, "optB88-vdW": -0.18, "RPBE": -0.21}, {"member": "Rh(211)", "rev-vdW-DF2": -0.2, "r²SCAN+rVV10": -0.23, "optB88-vdW": -0.19, "RPBE": -0.16}, {"member": "RhAl(110)", "rev-vdW-DF2": 0.09, "r²SCAN+rVV10": 0.01, "optB88-vdW": 0.22, "RPBE": 0.26}, {"member": "Ru(0001)", "rev-vdW-DF2": -0.45, "r²SCAN+rVV10": -0.49, "optB88-vdW": -0.38, "RPBE": -0.38}, {"member": "Ru(10-11)", "rev-vdW-DF2": -0.51, "r²SCAN+rVV10": -0.56, "optB88-vdW": -0.43, "RPBE": -0.5}, {"member": "Ru(10-15)", "rev-vdW-DF2": -0.22, "r²SCAN+rVV10": -0.24, "optB88-vdW": -0.25, "RPBE": -0.23}, {"member": "RuAl(100)", "rev-vdW-DF2": 0.83, "r²SCAN+rVV10": 1.1, "optB88-vdW": 0.76, "RPBE": 0.85}, {"member": "RuAl(110)", "rev-vdW-DF2": -0.31, "r²SCAN+rVV10": -0.4, "optB88-vdW": -0.27, "RPBE": -0.25}, {"member": "ScSi(010)", "rev-vdW-DF2": 0.9, "r²SCAN+rVV10": 0.98, "optB88-vdW": 0.88, "RPBE": 0.93}, {"member": "TaSi₂(10-12)", "rev-vdW-DF2": 0.21, "r²SCAN+rVV10": 0.25, "optB88-vdW": 0.21, "RPBE": 0.3}, {"member": "TiN(100)", "rev-vdW-DF2": 1.37, "r²SCAN+rVV10": 1.43, "optB88-vdW": 1.43, "RPBE": 1.66}, {"member": "TiSi(210)", "rev-vdW-DF2": -0.27, "r²SCAN+rVV10": -0.27, "optB88-vdW": -0.2, "RPBE": 0.08}, {"member": "Ti₅Si₃(0001)", "note": "C2H5* has no spin in r²SCAN+rVV10, which would make the slab a stronger magnet. Its energy includes rev-vdW-DF2's change with spin less the clean slab's, of -0.03 eV. C2H5* had the program's warning on its electronic state: changed order, unconfirmed state. CH3CH* has no spin in r²SCAN+rVV10, which would make the slab a stronger magnet. Its energy includes rev-vdW-DF2's change with spin less the clean slab's, of -0.02 eV. CH3CH* had the program's warning on its electronic state: unconfirmed state. H* has no spin in r²SCAN+rVV10, which would make the slab a stronger magnet. Its energy includes rev-vdW-DF2's change with spin less the clean slab's, of -0.03 eV. H* had the program's warning on its electronic state: changed order, unconfirmed state.", "rev-vdW-DF2": -0.73, "r²SCAN+rVV10": -0.76, "optB88-vdW": -0.7, "RPBE": -0.59}, {"member": "W(110)", "rev-vdW-DF2": -0.49, "r²SCAN+rVV10": -0.58, "optB88-vdW": -0.45, "RPBE": -0.44}, {"member": "ZrSi₂(021)", "rev-vdW-DF2": 0.34, "r²SCAN+rVV10": 0.34, "optB88-vdW": 0.34, "RPBE": 0.43}, {"member": "hexagonal MoSi₂(10-11)", "rev-vdW-DF2": -0.07, "r²SCAN+rVV10": -0.14, "optB88-vdW": -0.05, "RPBE": 0.03}, {"member": "tetragonal MoSi₂(110)", "rev-vdW-DF2": -0.09, "r²SCAN+rVV10": -0.11, "optB88-vdW": 0.03, "RPBE": 0.1}, {"member": "tetragonal MoSi₂(112)", "rev-vdW-DF2": 0.41, "r²SCAN+rVV10": 0.39, "optB88-vdW": 0.43, "RPBE": 0.61}, {"member": "tetragonal WSi₂(112)", "note": "CH3CH* moves distant atoms of the slab by up to 0.41 Å, so its energy may include a change of the face itself.", "rev-vdW-DF2": 0.38, "r²SCAN+rVV10": 0.33, "optB88-vdW": 0.4, "RPBE": 0.57}, {"member": "β-Mo₂N(001)", "rev-vdW-DF2": -0.14, "r²SCAN+rVV10": -0.02, "optB88-vdW": 0.04, "RPBE": 0.16}, {"member": "γ-TiAl(110)", "rev-vdW-DF2": -0.56, "r²SCAN+rVV10": -0.65, "optB88-vdW": -0.44, "RPBE": -0.04}, {"member": "δ-Ni₂Si(100)", "rev-vdW-DF2": 0.37, "r²SCAN+rVV10": 0.42, "optB88-vdW": 0.38, "RPBE": 0.39}, {"member": "ε-TaN(10-11)", "rev-vdW-DF2": -0.52, "r²SCAN+rVV10": -0.52, "optB88-vdW": -0.53, "RPBE": -0.51}, {"member": "η₂-CuAl(001)", "rev-vdW-DF2": 0.54, "r²SCAN+rVV10": 0.73, "optB88-vdW": 0.44, "RPBE": 0.64}, {"member": "θ-CuAl₂(001)", "rev-vdW-DF2": 0.09, "r²SCAN+rVV10": -0.01, "optB88-vdW": 0.05, "RPBE": 0.2}, {"member": "θ-CuAl₂(101)", "rev-vdW-DF2": 0.55, "r²SCAN+rVV10": 0.49, "optB88-vdW": 0.59, "RPBE": 0.7}], "agreement": {"margin": 0.05, "all methods but RPBE": {"on_each_member's_sign": {"agree": 49, "disagree": 2, "too_close_to_tell": 13}, "on_each_pair's_order": {"agree": 1686, "disagree": 84, "too_close_to_tell": 246}}, "all methods": {"on_each_member's_sign": {"agree": 42, "disagree": 9, "too_close_to_tell": 13}, "on_each_pair's_order": {"agree": 1633, "disagree": 135, "too_close_to_tell": 248}}, "r²SCAN+rVV10 against rev-vdW-DF2": {"on_each_member's_sign": {"agree": 55, "disagree": 1, "too_close_to_tell": 8}, "on_each_pair's_order": {"agree": 1766, "disagree": 40, "too_close_to_tell": 210}, "mean_difference": -0.0239, "mean_absolute_difference_as_percent_of_the_mean_size": 20.2, "mean_absolute_difference_in_changes_between_members_as_percent_of_their_mean_size": 19.7}, "optB88-vdW against rev-vdW-DF2": {"on_each_member's_sign": {"agree": 52, "disagree": 0, "too_close_to_tell": 12}, "on_each_pair's_order": {"agree": 1778, "disagree": 13, "too_close_to_tell": 225}, "mean_difference": 0.0441, "mean_absolute_difference_as_percent_of_the_mean_size": 16.4, "mean_absolute_difference_in_changes_between_members_as_percent_of_their_mean_size": 14.6}, "RPBE against rev-vdW-DF2": {"on_each_member's_sign": {"agree": 46, "disagree": 7, "too_close_to_tell": 11}, "on_each_pair's_order": {"agree": 1748, "disagree": 51, "too_close_to_tell": 217}, "mean_difference": 0.137, "mean_absolute_difference_as_percent_of_the_mean_size": 38.0, "mean_absolute_difference_in_changes_between_members_as_percent_of_their_mean_size": 22.4}}}, {"quantity": "the barrier, as the rise from the reactants to the highest of them, the top and the products, in eV", "methods_and_checks": ["Plane-wave PAW DFT. rev-vdW-DF2 made the structures and vibrations, from starts that learned potentials proposed, and r²SCAN+rVV10, optB88-vdW and RPBE are single points on those structures. optB88-vdW is close kin to rev-vdW-DF2, so their agreement shows little, and RPBE has no dispersion, so it binds large fragments too weakly. A star marks what is adsorbed. Each fragment is alone in its cell on a clean face, where a film that grows is crowded and rough. Energies are electronic, with no zero-point energy unless they say so. Against 15 barriers of small molecules on Ru, Rh, Ir and NiAl, derived from measurements (three are those of functionals that match molecular beams, one of them RPBE), the mean absolute error was 0.41 eV (46% of the mean size) in rev-vdW-DF2, 0.50 (55%) in r²SCAN+rVV10, 0.35 (39%) in optB88-vdW and 0.16 (18%) in RPBE. On average rev-vdW-DF2 put the 7 from the gas 0.56 eV (77%) too low, the 5 splittings on the surface 0.29 eV (31%) too low and the 3 recombinations 0.28 eV (22%) too high. In rev-vdW-DF2, 29 differences between them of over 0.2 eV (0.87 on average) were 58% off, and 86% had the right sign. So rev-vdW-DF2 missed our pass mark (0.2 eV and 25%, with differences under 50% off and 85% right in sign). RPBE met it. Trends between faces are barely tested. No measured case had a halogen, a precursor or a large ligand, or was on Mo or a silicide."], "members": [{"member": "Al₃Sc(111)", "rev-vdW-DF2": 0.89, "r²SCAN+rVV10": 0.94, "optB88-vdW": 0.93, "RPBE": 1.0}, {"member": "Al₃Ta(110)", "rev-vdW-DF2": 1.56, "r²SCAN+rVV10": 1.54, "optB88-vdW": 1.68, "RPBE": 1.9}, {"member": "Al₃Ti(110)", "rev-vdW-DF2": 1.03, "r²SCAN+rVV10": 1.01, "optB88-vdW": 1.13, "RPBE": 1.39}, {"member": "C49-TiSi₂(021)", "rev-vdW-DF2": 0.94, "r²SCAN+rVV10": 1.03, "optB88-vdW": 0.96, "RPBE": 1.05}, {"member": "C54-TiSi₂(111)", "rev-vdW-DF2": 0.88, "r²SCAN+rVV10": 0.92, "optB88-vdW": 0.91, "RPBE": 0.97}, {"member": "C54-TiSi₂(131)", "rev-vdW-DF2": 0.7, "r²SCAN+rVV10": 0.77, "optB88-vdW": 0.73, "RPBE": 0.88}, {"member": "Co(0001)", "rev-vdW-DF2": 0.42, "r²SCAN+rVV10": 0.72, "optB88-vdW": 0.45, "RPBE": 0.45}, {"member": "CoAl(110)", "rev-vdW-DF2": 0.26, "r²SCAN+rVV10": 0.31, "optB88-vdW": 0.3, "RPBE": 0.3}, {"member": "CoSi(100)", "rev-vdW-DF2": 0.48, "r²SCAN+rVV10": 0.51, "optB88-vdW": 0.5, "RPBE": 0.55}, {"member": "CoSi₂(110)", "rev-vdW-DF2": 0.52, "r²SCAN+rVV10": 0.4, "optB88-vdW": 0.65, "RPBE": 0.63}, {"member": "CoSi₂(111)", "rev-vdW-DF2": 0.66, "r²SCAN+rVV10": 0.58, "optB88-vdW": 0.76, "RPBE": 0.79}, {"member": "CsCl-type RuSi(110)", "rev-vdW-DF2": 0.67, "r²SCAN+rVV10": 0.62, "optB88-vdW": 0.93, "RPBE": 1.05}, {"member": "Cu(111)", "rev-vdW-DF2": 1.13, "r²SCAN+rVV10": 1.09, "optB88-vdW": 1.21, "RPBE": 1.24}, {"member": "D0₂₃-ZrAl₃(110)", "rev-vdW-DF2": 1.24, "r²SCAN+rVV10": 1.25, "optB88-vdW": 1.31, "RPBE": 1.38}, {"member": "HfN(100)", "rev-vdW-DF2": 1.46, "r²SCAN+rVV10": 1.49, "optB88-vdW": 1.41, "RPBE": 1.51}, {"member": "HfSi(210)", "rev-vdW-DF2": 0.69, "r²SCAN+rVV10": 0.69, "optB88-vdW": 0.8, "RPBE": 0.97}, {"member": "Ir(100)", "rev-vdW-DF2": 0.11, "r²SCAN+rVV10": 0.05, "optB88-vdW": 0.19, "RPBE": 0.21}, {"member": "Ir(111)", "rev-vdW-DF2": 0.33, "r²SCAN+rVV10": 0.26, "optB88-vdW": 0.44, "RPBE": 0.45}, {"member": "Ir(211)", "rev-vdW-DF2": 0.11, "r²SCAN+rVV10": 0.1, "optB88-vdW": 0.13, "RPBE": 0.12}, {"member": "IrAl(110)", "rev-vdW-DF2": 0.46, "r²SCAN+rVV10": 0.4, "optB88-vdW": 0.59, "RPBE": 0.54}, {"member": "IrSi(011)", "rev-vdW-DF2": 1.03, "r²SCAN+rVV10": 1.02, "optB88-vdW": 1.1, "RPBE": 1.22}, {"member": "MnP-type RhSi(011)", "rev-vdW-DF2": 1.17, "r²SCAN+rVV10": 1.25, "optB88-vdW": 1.26, "RPBE": 1.36}, {"member": "Mo(110)", "rev-vdW-DF2": 0.59, "r²SCAN+rVV10": 0.63, "optB88-vdW": 0.63, "RPBE": 0.63}, {"member": "Mo(111)", "rev-vdW-DF2": 0.71, "r²SCAN+rVV10": 0.8, "optB88-vdW": 0.73, "RPBE": 0.7}, {"member": "Mo(321)", "rev-vdW-DF2": 0.79, "r²SCAN+rVV10": 0.84, "optB88-vdW": 0.91, "RPBE": 1.06}, {"member": "Mo₃Si(110)", "rev-vdW-DF2": 0.85, "r²SCAN+rVV10": 0.93, "optB88-vdW": 0.93, "RPBE": 1.03}, {"member": "Mo₅Si₃(110)", "rev-vdW-DF2": 0.78, "r²SCAN+rVV10": 0.86, "optB88-vdW": 0.83, "RPBE": 1.02}, {"member": "NbSi₂(10-12)", "rev-vdW-DF2": 0.82, "r²SCAN+rVV10": 0.82, "optB88-vdW": 0.87, "RPBE": 0.86}, {"member": "Ni(111)", "rev-vdW-DF2": 0.41, "r²SCAN+rVV10": 0.5, "optB88-vdW": 0.47, "RPBE": 0.48}, {"member": "NiAl(100)", "rev-vdW-DF2": 1.28, "r²SCAN+rVV10": 1.34, "optB88-vdW": 1.32, "RPBE": 1.38}, {"member": "NiAl(110)", "rev-vdW-DF2": 0.78, "r²SCAN+rVV10": 0.67, "optB88-vdW": 0.88, "RPBE": 1.0}, {"member": "NiSi(010)", "rev-vdW-DF2": 1.3, "r²SCAN+rVV10": 1.37, "optB88-vdW": 1.3, "RPBE": 1.37}, {"member": "NiSi(111)", "rev-vdW-DF2": 1.36, "r²SCAN+rVV10": 1.38, "optB88-vdW": 1.45, "RPBE": 1.44}, {"member": "NiSi₂(111)", "rev-vdW-DF2": 1.79, "r²SCAN+rVV10": 1.91, "optB88-vdW": 1.85, "RPBE": 1.97}, {"member": "Ni₂Al₃(10-11)", "rev-vdW-DF2": 1.47, "r²SCAN+rVV10": 1.57, "optB88-vdW": 1.52, "RPBE": 1.52}, {"member": "Pt(111)", "rev-vdW-DF2": 0.71, "r²SCAN+rVV10": 0.64, "optB88-vdW": 0.83, "RPBE": 0.87}, {"member": "PtSi(011)", "rev-vdW-DF2": 1.79, "r²SCAN+rVV10": 1.9, "optB88-vdW": 1.85, "RPBE": 1.98}, {"member": "Rh(100)", "rev-vdW-DF2": 0.26, "r²SCAN+rVV10": 0.25, "optB88-vdW": 0.3, "RPBE": 0.31}, {"member": "Rh(111)", "rev-vdW-DF2": 0.3, "r²SCAN+rVV10": 0.25, "optB88-vdW": 0.41, "RPBE": 0.45}, {"member": "Rh(211)", "rev-vdW-DF2": 0.31, "r²SCAN+rVV10": 0.32, "optB88-vdW": 0.34, "RPBE": 0.33}, {"member": "RhAl(110)", "rev-vdW-DF2": 0.55, "r²SCAN+rVV10": 0.5, "optB88-vdW": 0.67, "RPBE": 0.69}, {"member": "Ru(0001)", "rev-vdW-DF2": 0.23, "r²SCAN+rVV10": 0.23, "optB88-vdW": 0.29, "RPBE": 0.28}, {"member": "Ru(10-11)", "rev-vdW-DF2": 0.26, "r²SCAN+rVV10": 0.27, "optB88-vdW": 0.32, "RPBE": 0.28}, {"member": "Ru(10-15)", "rev-vdW-DF2": 0.44, "r²SCAN+rVV10": 0.48, "optB88-vdW": 0.43, "RPBE": 0.41}, {"member": "RuAl(100)", "rev-vdW-DF2": 1.86, "r²SCAN+rVV10": 1.93, "optB88-vdW": 1.96, "RPBE": 2.0}, {"member": "RuAl(110)", "rev-vdW-DF2": 0.21, "r²SCAN+rVV10": 0.21, "optB88-vdW": 0.25, "RPBE": 0.25}, {"member": "ScSi(010)", "rev-vdW-DF2": 1.65, "r²SCAN+rVV10": 1.79, "optB88-vdW": 1.67, "RPBE": 1.74}, {"member": "TaSi₂(10-12)", "rev-vdW-DF2": 0.75, "r²SCAN+rVV10": 0.86, "optB88-vdW": 0.77, "RPBE": 0.81}, {"member": "TiN(100)", "rev-vdW-DF2": 1.85, "r²SCAN+rVV10": 2.1, "optB88-vdW": 1.97, "RPBE": 2.21}, {"member": "TiSi(210)", "rev-vdW-DF2": 0.65, "r²SCAN+rVV10": 0.68, "optB88-vdW": 0.75, "RPBE": 0.93}, {"member": "Ti₅Si₃(0001)", "note": "C2H5* has no spin in r²SCAN+rVV10, which would make the slab a stronger magnet. Its energy includes rev-vdW-DF2's change with spin less the clean slab's, of -0.03 eV. C2H5* had the program's warning on its electronic state: changed order, unconfirmed state. CH3CH* has no spin in r²SCAN+rVV10, which would make the slab a stronger magnet. Its energy includes rev-vdW-DF2's change with spin less the clean slab's, of -0.02 eV. CH3CH* had the program's warning on its electronic state: unconfirmed state. H* has no spin in r²SCAN+rVV10, which would make the slab a stronger magnet. Its energy includes rev-vdW-DF2's change with spin less the clean slab's, of -0.03 eV. H* had the program's warning on its electronic state: changed order, unconfirmed state. The top has no spin in r²SCAN+rVV10, which would make the slab a stronger magnet. Its energy includes rev-vdW-DF2's change with spin less the clean slab's, of -0.01 eV. The top had the program's warning on its electronic state: unconfirmed state. ", "rev-vdW-DF2": 0.97, "r²SCAN+rVV10": 1.05, "optB88-vdW": 0.98, "RPBE": 1.1}, {"member": "W(110)", "rev-vdW-DF2": 0.44, "r²SCAN+rVV10": 0.46, "optB88-vdW": 0.48, "RPBE": 0.5}, {"member": "ZrSi₂(021)", "rev-vdW-DF2": 1.04, "r²SCAN+rVV10": 1.14, "optB88-vdW": 1.07, "RPBE": 1.14}, {"member": "hexagonal MoSi₂(10-11)", "rev-vdW-DF2": 0.77, "r²SCAN+rVV10": 0.84, "optB88-vdW": 0.84, "RPBE": 1.02}, {"member": "tetragonal MoSi₂(110)", "rev-vdW-DF2": 0.5, "r²SCAN+rVV10": 0.58, "optB88-vdW": 0.58, "RPBE": 0.6}, {"member": "tetragonal MoSi₂(112)", "rev-vdW-DF2": 1.47, "r²SCAN+rVV10": 1.51, "optB88-vdW": 1.54, "RPBE": 1.74}, {"member": "tetragonal WSi₂(112)", "note": "CH3CH* moves distant atoms of the slab by up to 0.41 Å, so its energy may include a change of the face itself. ", "rev-vdW-DF2": 1.53, "r²SCAN+rVV10": 1.54, "optB88-vdW": 1.61, "RPBE": 1.8}, {"member": "β-Mo₂N(001)", "rev-vdW-DF2": 0.58, "r²SCAN+rVV10": 0.67, "optB88-vdW": 0.68, "RPBE": 0.8}, {"member": "γ-TiAl(110)", "rev-vdW-DF2": 0.71, "r²SCAN+rVV10": 0.69, "optB88-vdW": 0.87, "RPBE": 1.2}, {"member": "δ-Ni₂Si(100)", "rev-vdW-DF2": 0.67, "r²SCAN+rVV10": 0.72, "optB88-vdW": 0.69, "RPBE": 0.71}, {"member": "ε-TaN(10-11)", "rev-vdW-DF2": 0.8, "r²SCAN+rVV10": 0.85, "optB88-vdW": 0.78, "RPBE": 0.7}, {"member": "η₂-CuAl(001)", "rev-vdW-DF2": 1.71, "r²SCAN+rVV10": 1.84, "optB88-vdW": 1.75, "RPBE": 1.8}, {"member": "θ-CuAl₂(001)", "rev-vdW-DF2": 1.47, "r²SCAN+rVV10": 1.41, "optB88-vdW": 1.52, "RPBE": 1.64}, {"member": "θ-CuAl₂(101)", "rev-vdW-DF2": 1.26, "r²SCAN+rVV10": 1.24, "optB88-vdW": 1.33, "RPBE": 1.42}], "agreement": {"margin": 0.05, "all methods but RPBE": {"on_each_member's_sign": {"agree": 63, "disagree": 0, "too_close_to_tell": 1}, "on_each_pair's_order": {"agree": 1747, "disagree": 51, "too_close_to_tell": 218}}, "all methods": {"on_each_member's_sign": {"agree": 63, "disagree": 0, "too_close_to_tell": 1}, "on_each_pair's_order": {"agree": 1702, "disagree": 90, "too_close_to_tell": 224}}, "r²SCAN+rVV10 against rev-vdW-DF2": {"on_each_member's_sign": {"agree": 63, "disagree": 0, "too_close_to_tell": 1}, "on_each_pair's_order": {"agree": 1808, "disagree": 14, "too_close_to_tell": 194}, "mean_difference": 0.033, "mean_absolute_difference_as_percent_of_the_mean_size": 7.2, "mean_absolute_difference_in_changes_between_members_as_percent_of_their_mean_size": 14.9}, "optB88-vdW against rev-vdW-DF2": {"on_each_member's_sign": {"agree": 64, "disagree": 0}, "on_each_pair's_order": {"agree": 1822, "disagree": 6, "too_close_to_tell": 188}, "mean_difference": 0.0653, "mean_absolute_difference_as_percent_of_the_mean_size": 7.8, "mean_absolute_difference_in_changes_between_members_as_percent_of_their_mean_size": 9.5}, "RPBE against rev-vdW-DF2": {"on_each_member's_sign": {"agree": 64, "disagree": 0}, "on_each_pair's_order": {"agree": 1784, "disagree": 36, "too_close_to_tell": 196}, "mean_difference": 0.136, "mean_absolute_difference_as_percent_of_the_mean_size": 16.2, "mean_absolute_difference_in_changes_between_members_as_percent_of_their_mean_size": 22.0}}}]}